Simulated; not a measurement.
{"formula": "Cs", "space_group": "Fm-3m", "property": "sound speeds, the Debye temperature, and rough estimates of the thermal conductivity", "method": {"name": "Christoffel's equation for sound, starting from the crystal as relaxed in LDA", "program": "dft", "run_in": "LDA", "by_quantity": ["Debye temperature, longitudinal speed of sound, transverse speed of sound: LDA, from the elastic constants"], "in_general": "The elastic constants, from strained cells in the ground state's own method, give the speeds and the Debye temperature. Cahill's model gives the conductivity of a glass, and Slack's formula a rough one for the crystal, with no scattering calculated and the anharmonicity guessed from Poisson's ratio. In our test on 51 measured crystals, with r²SCAN's elastic constants, Slack's was typically off by a factor of 2.6, either way. The ground state's own program gives the stresses. Our own scripts fit the elastic constants to them, and apply the published formulas."}, "values": {"longitudinal_sound_speed_of_a_polycrystal_in_km/s": 1.28, "shear_sound_speed_of_a_polycrystal_in_km/s": 0.62, "Debye_mean_of_the_sound_speeds_in_km/s": 0.66, "highest_sound_speed_in_any_direction_in_km/s": 1.47, "lowest_sound_speed_in_any_direction_in_km/s": 0.35, "acoustic_impedance_of_a_polycrystal_in_MRayl": 2.9, "Debye_temperature_from_the_elastic_constants_in_K": 43, "least_lattice_thermal_conductivity_at_300_K_by_Cahill's_model_in_W/(m_K)": 0.07, "lattice_thermal_conductivity_at_300_K_by_Slack's_formula_in_W/(m_K)": null}, "structure": {"cell": {"a": 7.278}, "sites": [["Cs", "4a", 0, 0, 0]], "relaxed_in": "LDA", "starting_structure": "a calculated one from the Materials Project"}, "notes_on_the_results": {"notes": ["Sound, from the elastic constants by the DFT code's LDA: in a polycrystal 1.28 km/s lengthwise and 0.62 in shear, from a bulk modulus of 2.6 GPa, a shear modulus of 0.9 GPa and a density of 2.29 g/cm³. Its acoustic impedance is 2.9 MRayl.", "The three waves' speeds in km/s are 1.13, 0.89 and 0.89 along a. Over all directions they range from 0.35 to 1.47.", "Debye temperature: 43 K, from a mean speed of 0.66 km/s, which is over the single crystal's directions and weights the slowest waves most.", "Cahill's model gives 0.07 W/(m K) at 300 K for the conductivity that its lattice would have as a glass, which is roughly the least that it could have.", "In LDA it is a metal, whose electrons carry and scatter heat, so Slack's estimate is left out."]}, "run_times": {"this_calculation": ["LDA relaxation in a fixed cell for the elastic constants, 2 runs (1 atom, 16×16×16 k-mesh, 1 step): 6 to 7 s each on 4 vCPUs (AMD EPYC)."]}}